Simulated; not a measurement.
{"title": "A matched pair for the selective deposition of Ru: Ru(tmm)(CO)₃, with no inhibitor, on Mo(110) and on SiO₂", "precursor": "Ru(tmm)(CO)₃ [tricarbonyl(trimethylenemethane)ruthenium]", "co-reactant": "H₂ [hydrogen]", "series": ["Selective deposition: Ru(tmm)(CO)₃ [tricarbonyl(trimethylenemethane)ruthenium], with no inhibitor, on two surfaces. The first is each member in turn, and the second is amorphous SiO₂ with 4.1 OH per nm²", "Selective deposition: each precursor, with no inhibitor, on two surfaces. The first is bare Mo(110), and the second is amorphous SiO₂ with 4.1 OH per nm²"], "method": "Plane-wave PAW DFT, on periodic slabs. Learned potentials quenched any glass and proposed the poses and paths, and r²SCAN+rVV10 refined the lowest, so it gives the structures, bond lengths and charges. The other functionals' energies are single points on those structures, with hybrids only where the slab has a gap. A lower pose or path may exist, and only a few sorts of first reaction were searched.", "known_errors": "Such calculations failed our test of whether they predict a measured selectivity. A kinetic rule, which we fixed beforehand, turned their energies into a call of growth on one surface, on the other, or with no selectivity. It was right for 22 of 50 published cases (44%), where always saying “no selectivity” is right for 25. Of the 25 selective cases it got 6 and had 3 backwards, and it called 9 of the other 25 selective. Where all the functionals agreed it was right for 19 of 38. On 24 further cases it got 11, as does that same guess. This tests the slabs, the energies and that rule together, and says nothing of any one energy's accuracy. The simpler comparisons of rates that are given here weren't tested themselves, and neither they nor the methods' agreement should be read as a forecast of whether or where a film grows. Each surface is one small, ideal patch, which is taken to stay as it is. A rate is that of the most reactive site that was found, however scarce, so a face with few such sites can seem as reactive as one with many. Steps, grain boundaries, dirt, later reactions, the precursor's decomposition in the gas and the growth of nuclei are left out, so a ratio of first steps' rates isn't a film's selectivity. This method's transition states missed our check against measurements: r²SCAN+rVV10 put 18 of 19, mostly of small molecules on silicon and metals, lower against the gas than experiments do, and was off by 0.38 eV on average (76% of their mean size, or 3.7 decades in a rate at 250 °C), and rev-vdW-DF2 by 0.30 eV (59%). A second check judged r²SCAN+rVV10's mean errors by pass marks that we fixed beforehand. Its measurements are mostly of small molecules, and its desorptions mostly of weakly bound ones, near 200 K. The 55 free-energy barriers to desorption from metals were 22% off, mostly too high, which passes, but is no better than guessing one value for all (rev-vdW-DF2 was 30% off, mostly too low, and misses). Without Au and Ag r²SCAN+rVV10's error is 32%, which would miss. The 31 on bare oxides and graphite were 18% off, which passes (rev-vdW-DF2 was 29% off, and misses). The 20 prefactors of desorption were 1.5 decades off, mostly too high, which only just passes, but is no better than guessing one value for all. The 16 free-energy barriers to a first reaction on metals were 26% off, mostly too low, which misses (rev-vdW-DF2 was 26% off, mostly too low, and misses). The 14 free-energy barriers to a layer's decomposition on metals were 51% off, mostly too high, which misses, and is no better than guessing one value for all (rev-vdW-DF2 was 50% off, and misses). The worst was four times too high, in a perfect layer that left its fragments no free site, and 3 more layers gave no value. The 10 chances that a precursor reacts at a collision were 4.2 decades off, too high in 8, which misses, and is no better than guessing one value for all (rev-vdW-DF2 was 4.0 decades off, too high in 8, and misses). About half of those references are our estimates from the dose that saturates a face, whereas the calculation is for its best site. The 12 chances that H₂ or CH₄ reacts at a collision with a metal were 1.6 decades off, too high in 12, which passes (rev-vdW-DF2 was 1.0 decades off, too high in 10, and passes). The 43 full layers' densities were 27% off, which misses. On metals the outcome was right for 42 of 43 molecules that react on heating, and 18 of 27 that leave whole, which misses. Another 5 of its slowest cases hadn't ended. No rate was checked for a precursor of Mo, Ru or Hf, on a native oxide, or for any precursor on a layer. The SiO₂ slab isn't in its lowest form. The values here count from the slab as it was prepared, unless they say otherwise.", "definitions": "Energies are electronic ones, in eV, with no zero-point term. A binding energy, a top and a reaction energy count from the surface and the molecule apart, and are negative where they lie lower. A reaction's top is its highest saddle, or what stands in for one, and its products may lie higher still. Its barrier is that top above the whole molecule's bound state, as it's given. No barrier was searched between that state and the gas or a path's start, so the desorption barrier is taken as the binding's size. A reaction's values are those of the site where its path was followed, and its product may lie lower at another. A table of the fastest reaction's rates takes each method's own fastest at each temperature. A star marks what is bound to the surface, and ·H a molecule or ligand that has taken up a hydrogen.", "rates": {"about": "Rates are by transition-state theory, from each named method's energies on r²SCAN+rVV10's structures, with a value for each temperature. The spread is the range of the methods' logarithms. rev-vdW-DF2 and optB88-vdW are close kin, so their agreement shows little. Gases are ideal, with their translation, rigid rotation, symmetry number and spin. Calculated vibrations are r²SCAN+rVV10's harmonic ones, of the whole molecule and of the surface's light atoms that it engages. A small imaginary one counts as real, and any under 50 cm⁻¹ is raised to that. Estimated vibrations come from a rule of ours, which turns a gas's rigid motions into soft vibrations and is fitted to calculated ones, so their prefactors are only typical ones. On 919 calculated states, most of them outside that fit, it misses the free energy's thermal part by 12% on average (about 13-fold in a rate at 280 °C), and by far more with bulky ligands, so it's shifted to match a like calculated state where there is one. Where H₂ meets a precursor's fragment, the estimate for a top or an added product is instead the median of the like calculated ones, which misses those by 7% on average. Every site is taken to cover 0.2 nm², to match the calculated one, to ignore its neighbours and to trap each molecule that strikes it while it's empty. Desorption follows from that by detailed balance. “At once” marks a constant over kT/h, about 10¹³ s⁻¹, where this theory fails and no spread is given. A reaction's rate is how fast an unreacted site is converted for good, if that were its only reaction. A product can fall back until its by-product leaves, or until a further step uses it up, which is assumed to take a second. Only the time that a site spends unreacted is counted, so a rate can exceed that step's. An H atom that splits off an arriving molecule on a metal is assumed not to return. The rate includes the wait for a molecule, so it can't exceed the collisions, and methods that all reach that limit may still differ on the barrier. Tunnelling, other conformers and a weakly bound molecule's free gliding are left out, so the spread isn't the whole error. These are single steps on an ideal face, and not rates of growth.", "celsius": [150, 250, 350], "pressures_Pa": {"precursor": 10, "co-reactant": 100}}, "surfaces": {"Mo(110)": {"is": "bare Mo(110)", "work_function_eV": {"r²SCAN+rVV10": 4.74}}, "SiO₂": {"is": "amorphous SiO₂ with 4.1 OH per nm²", "note": "This is one patch of 1.5 nm² of one glass, whose sites differ from each other and from other patches'. It has strained small rings, and hollows about 5 Å deep.", "its_form_here": "These are the values of another form of the surface, 0.02 eV below the prepared one in r²SCAN+rVV10, to which it relaxed once a molecule was taken off.", "slab's_band_edges_from_the_vacuum_eV": {"r²SCAN+rVV10": {"highest_filled": -7.92, "lowest_empty": -1.73}, "HSE06-D3(BJ)": {"highest_filled": -8.86, "lowest_empty": -1.55}}}}, "precursor_on_the_clean_surfaces": {"Mo(110)": {"doubts": ["Some of these results are doubtful; see the notes after them."], "whole_molecule": {"held_by": "4 bonds between its Ru and the face's Mo, 12 bonds between its C and the face's Mo and 3 bonds between its O and the face's Mo", "shortest_distances_Å": {"its Ru to the face's Mo": 2.58, "its C to the face's Mo": 2.08, "its O to the face's Mo": 2.05}, "its_most_stretched_bond": "Ru–C, by 74%", "bader_charge_of_the_bound_molecule_e": -3.07, "binding_energy_eV": {"r²SCAN+rVV10": -5.73, "rev-vdW-DF2": -5.14, "optB88-vdW": -4.86, "spread": "0.87 eV (15%)"}, "vibrations": "calculated", "desorption": {"log10_prefactor_per_second_at_250_C": 20.3, "log10_rate_constant_per_second": {"r²SCAN+rVV10": [-49.7, -36.3, -27.3], "rev-vdW-DF2": [-42.7, -30.7, -22.5], "optB88-vdW": [-39.4, -27.9, -20.2], "spread": [10.3, 8.4, 7.1]}}}, "fastest_reaction_by_r²SCAN+rVV10_at_250_C": {"equation": "Ru(tmm)(CO)₃ → C₇H₅O₃Ru* + H*, by C–H scission", "sort": "scission of one of its C–H bonds", "lengths_at_its_top_Å": {"C–H, parting": 1.61}, "bader_charge_of_the_gas's_atoms_at_its_end_e": -3.65, "barrier_eV": {"r²SCAN+rVV10": 0.55, "rev-vdW-DF2": 0.54, "optB88-vdW": 0.58, "spread": "0.04 eV (7%)"}, "top_eV": {"r²SCAN+rVV10": -5.18, "rev-vdW-DF2": -4.61, "optB88-vdW": -4.29, "spread": "0.89 eV (17%)"}, "reaction_energy_eV": {"r²SCAN+rVV10": -6.09, "rev-vdW-DF2": -5.43, "optB88-vdW": -5.11, "spread": "0.98 eV (16%)"}, "vibrations": "calculated and estimated", "log10_prefactor_per_second_at_250_C": 13.3}, "log10_rate_of_the_fastest_reaction_per_site_per_second": {"r²SCAN+rVV10": [4.2, 4.2, 4.1], "rev-vdW-DF2": [4.2, 4.2, 4.1], "optB88-vdW": [4.2, 4.2, 4.1], "spread": [0.0, 0.0, 0.0]}, "other_reactions": [{"equation": "Ru(tmm)(CO)₃ → Ru(tmm)(CO)₂* + CO*", "doubts": ["Some of these results are doubtful; see the notes after them."], "r²SCAN+rVV10": {"top_eV": -5.35, "reaction_energy_eV": -5.9}, "notes_on_the_results": {"doubts": ["At 250 °C its product mostly falls back.", "Another proposed path, which might be lower, came to nothing in DFT.", "Its reaction energy is that of a lower form of the product, to which no way was calculated."]}}], "notes_on_the_results": {"doubts": ["The bound molecule has a bond far longer than in the gas (Ru–C, by 74%), so it's only loosely called whole. Its binding, and the barriers that count from it, are those of a molecule that has already opened or partly come apart."]}}, "SiO₂": {"cell": "1.45 nm², 101 atoms before the gas, 1×1 k-points and 540 eV", "whole_molecule": {"held_by": "1 hydrogen bond between its O and the face's H", "shortest_distances_Å": {"its O to the face's H": 2.04}, "bader_charge_of_the_bound_molecule_e": 0.04, "binding_energy_eV": {"rev-vdW-DF2": -0.73, "optB88-vdW": -1.06, "HSE06-D3(BJ)": -0.93, "ωB97M-V": -0.89}, "vibrations": "calculated", "desorption": {"log10_prefactor_per_second_at_250_C": 17.6, "log10_rate_constant_per_second": {"r²SCAN+rVV10": [8.8, 10.5, 11.6], "rev-vdW-DF2": [10.3, 11.7, 12.7], "optB88-vdW": [6.3, 8.5, 9.9], "HSE06-D3(BJ)": [7.9, 9.8, 11.0], "ωB97M-V": [8.4, 10.2, 11.4], "spread": [4.0, 3.2, 2.8]}}}, "fastest_reaction_by_r²SCAN+rVV10_at_250_C": {"equation": "O–H* + Ru(tmm)(CO)₃ → O–Ru(CO)₃(tmm·H)*", "doubts": ["Some of these results are doubtful; see the notes after them."], "sort": "addition of the face's O–H to its tmm ligand and its Ru", "lengths_at_its_top_Å": {"O–H, parting": 1.51, "H–C, forming": 1.3, "Ru–O, forming": 3.41}, "bader_charge_of_the_gas's_atoms_at_its_end_e": 0.73, "barrier_eV": {"r²SCAN+rVV10": 1.03, "rev-vdW-DF2": 0.96, "optB88-vdW": 0.96, "HSE06-D3(BJ)": 1.05, "ωB97M-V": 1.02, "spread": "0.09 eV (9%)"}, "top_eV": {"r²SCAN+rVV10": 0.17, "rev-vdW-DF2": 0.24, "optB88-vdW": -0.1, "HSE06-D3(BJ)": 0.12, "ωB97M-V": 0.13, "spread": "0.34 eV (200%)"}, "reaction_energy_eV": {"r²SCAN+rVV10": -1.23, "rev-vdW-DF2": -1.05, "optB88-vdW": -1.39, "HSE06-D3(BJ)": -1.19, "ωB97M-V": -1.33, "spread": "0.34 eV (28%)"}, "vibrations": "calculated", "log10_prefactor_per_second_at_250_C": 12.0, "notes_on_the_results": {"doubts": ["By r²SCAN+rVV10 at 250 °C its product mostly falls back, so its rate rests on the assumed further step, and would be higher if that is quicker.", "Its reaction energy is that of a lower form of the product, to which no way was calculated."]}}, "log10_rate_of_the_fastest_reaction_per_site_per_second": {"r²SCAN+rVV10": [-3.4, -3.8, -5.5], "rev-vdW-DF2": [-4.3, -5.5, -6.9], "optB88-vdW": [-0.3, -2.2, -4.2], "HSE06-D3(BJ)": [-2.8, -4.1, -5.8], "ωB97M-V": [-3.0, -3.0]}, "other_reactions": [{"equation": "Ru(tmm)(CO)₃ → Ru(tmm)(CO)₂* + CO", "doubts": ["Some of these results are doubtful; see the notes after them."], "r²SCAN+rVV10": {"top_eV": 1.03, "reaction_energy_with_the_by_product_in_the_gas_eV": 0.93}, "notes_on_the_results": {"doubts": ["Its saddle is very loose, or another motion's."]}}]}}, "co_reactant_on_the_clean_surface": {"Mo(110)": {"whole_molecule": {"held_by": "2 bonds between its H and the face's Mo", "shortest_distances_Å": {"its H to the face's Mo": 1.88}, "its_most_stretched_bond": "H–H, by 17%", "bader_charge_of_the_bound_molecule_e": -0.17, "binding_energy_eV": {"r²SCAN+rVV10": -0.5, "rev-vdW-DF2": -0.4, "optB88-vdW": -0.35, "spread": "0.15 eV (30%)"}, "vibrations": "calculated", "desorption": {"log10_prefactor_per_second_at_250_C": 14.5, "log10_rate_constant_per_second": {"r²SCAN+rVV10": [9.2, 10.2, 10.9], "rev-vdW-DF2": [10.3, 11.1, 11.7], "optB88-vdW": [10.9, 11.6, 12.1], "spread": [1.7, 1.4, 1.2]}}}, "fastest_reaction_by_r²SCAN+rVV10_at_250_C": {"equation": "H₂ → H* + H*", "sort": "scission of its H–H bond", "lengths_at_its_top_Å": {"H–H, parting": 1.06}, "bader_charge_of_the_gas's_atoms_at_its_end_e": -0.98, "barrier_eV": {"r²SCAN+rVV10": 0.05, "rev-vdW-DF2": 0.07, "optB88-vdW": 0.08, "spread": "0.03 eV"}, "top_eV": {"r²SCAN+rVV10": -0.45, "rev-vdW-DF2": -0.34, "optB88-vdW": -0.27, "spread": "0.18 eV (40%)"}, "reaction_energy_eV": {"r²SCAN+rVV10": -1.62, "rev-vdW-DF2": -1.41, "optB88-vdW": -1.33, "spread": "0.29 eV (18%)"}, "vibrations": "calculated"}, "log10_rate_of_the_fastest_reaction_per_site_per_second": {"r²SCAN+rVV10": [6.3, 6.2, 6.2], "rev-vdW-DF2": [6.3, 6.2, 6.1], "optB88-vdW": [6.2, 6.2, 6.1], "spread": [0.1, 0.0, 0.1]}}}, "comparison": {"about": "These are calculated steps on ideal slabs, and no forecast of whether or where a film grows, even where the methods agree. A rule that we built on such steps called 22 of 50 published cases of selective deposition rightly (44%), where always saying “no selectivity” gets 25. What follows comes from the same states as the rates above. The precursor's uptake is how often an empty site gains it for at least a second. Where the bound molecule stays that long, every collision is assumed to count, less any that a calculated saddle before that state turns back. Otherwise it's the collisions times the chance of its likeliest reaction that leaves its central atom there. It has a range where a product can fall back or carry that atom off, or where the whole molecule, if it ignored its neighbours, would fill most sites but leaves within a second, as the further step that uses that state up takes a second or no time. Where r²SCAN+rVV10 has a by-product leave within that second, its calculated exit is the further step, and gives no range.", "log10_of_the_precursor's_uptake_on_Mo(110)_over_that_on_SiO₂": {"r²SCAN+rVV10": [7.6, 8.0, "7.0 to 9.6"], "rev-vdW-DF2": [8.5, "7.9 to 9.6", "7.5 to 11.0"], "optB88-vdW": [4.5, "4.7 to 6.4", "4.8 to 8.3"], "spread": [4.0, 3.3, 2.7]}, "at_250_C": "By r²SCAN+rVV10, on Mo(110) the precursor binds by 5.7 eV and stays, and is assumed to be taken up at every collision, which is an upper limit, as any barrier on its way in is left out. On Mo(110) its bound state already has a bond far longer than in the gas, and so is partly reacted. On SiO₂ the precursor is taken up by reacting (O–H* + Ru(tmm)(CO)₃ → O–Ru(CO)₃(tmm·H)*), at about 10^-4 s⁻¹. Its calculated uptake is at least tenfold faster on Mo(110) by all 3 methods."}, "run_times": {"about": "Measured hours of all the calculations that this pair draws on, most of which other records share. A card is a GPU.", "programs": ["dft", "dft", "PET-MAD-S 1.6.0", "dft-python", "simple-dftd3 1.7"], "r²SCAN+rVV10": {"core_hours": 727.1, "card_hours": 0.11}, "rev-vdW-DF2": {"core_hours": 44.19}, "optB88-vdW": {"core_hours": 42.2}, "HSE06-D3(BJ)": {"core_hours": 5.19, "card_hours": 0.09}, "ωB97M-V": {"core_hours": 29.33, "card_hours": 0.23}, "searches, and other runs": {"core_hours": 208.88, "card_hours": 0.19}}}